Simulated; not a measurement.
{"material": "amorphous Ga₃₀Ge₃₀W₂₀Zn₂₀ oxide", "nominal_atomic_percent": {"Ga": 10.53, "Ge": 10.53, "O": 64.91, "W": 7.02, "Zn": 7.02}, "how_its_cells_were_made": "The learned potential PET-MAD-S 1.6 cooled 6 melts of about 99 atoms (starting temperature 3000 to 3600 K) at 66 to 79 K/ps, with its pressure corrected to DFT's, to 45% of their starting temperature, and then to 300 K in a few ps. VASP, in r²SCAN+rVV10 without spin, then relaxed each glass's atoms and volume at 0 K. Springs kept the hot anions from pairing. So fast a quench leaves more disorder than a real glass has, and the composition may really crystallise or unmix.", "cell": "Number 5 of 6. One cell's values scatter about the glass's.", "atoms_in_the_cell": {"Ga": 10, "Ge": 10, "O": 63, "W": 7, "Zn": 7}, "structure": {"method": "A learned potential's quench, last relaxed in r²SCAN+rVV10 by our DFT code.", "cubic_cell_side_angstrom": 11.017, "positions_angstrom": {"Ga": [[1.05, 2.01, 4.49], [3.82, 0.21, 9.69], [2.7, 3.38, 10.63], [8.45, 5.75, 6.53], [3.35, 2.87, 3.13], [4.99, 10.57, 1.67], [7.89, 1.03, 0.9], [4.28, 7.79, 9.5], [0.27, 10.71, 6.99], [0.8, 4.92, 2.47]], "Ge": [[5.49, 5.28, 10.85], [6.58, 1.37, 8.81], [2.98, 6.06, 0.86], [7.51, 8.9, 1.52], [5.95, 4.23, 7.9], [2.73, 4.32, 7.35], [8.24, 10.56, 7.09], [2.96, 1.22, 6.86], [5.28, 2.42, 0.54], [0.22, 4.67, 5.73]], "O": [[2.63, 1.31, 3.79], [8.15, 6.58, 8.26], [1.78, 5.35, 6.31], [10.46, 1.39, 3.8], [10.17, 3.43, 9.43], [6.85, 4.83, 6.51], [1.28, 2.08, 10.77], [3.58, 8.22, 2.89], [6.78, 10.18, 6.28], [1.75, 4.74, 0.72], [9.57, 1.12, 10.98], [5.92, 9.27, 0.79], [7.54, 1.16, 4.55], [10.84, 5.34, 4.19], [1.5, 0.6, 5.98], [1.64, 3.57, 3.38], [8.36, 2.42, 2.08], [8.29, 9.31, 8.42], [0.98, 9.33, 10.08], [4.68, 5.98, 1.46], [0.35, 6.85, 9.09], [5.82, 8.3, 8.32], [8.05, 8.12, 10.84], [10.84, 7.73, 3.61], [1.89, 3.99, 8.84], [9.69, 10.5, 6.19], [2.96, 7.08, 8.37], [4.22, 0.24, 6.11], [10.94, 0.73, 8.49], [5.52, 11.01, 8.88], [5.82, 6.93, 10.24], [5.92, 1.18, 1.63], [4.42, 4.96, 7.28], [2.63, 0.94, 8.5], [4.85, 3.62, 3.88], [3.81, 5.02, 10.35], [6.47, 4.57, 9.48], [5.86, 2.5, 7.69], [4.7, 8.62, 5.57], [8.13, 0.99, 8.09], [3.71, 2.91, 1.34], [4.27, 2.22, 10.09], [8.24, 10.47, 1.69], [1.94, 6.49, 2.43], [5.22, 6.32, 4.24], [8.66, 6.67, 4.99], [1.94, 9.09, 4.72], [10.15, 5.44, 1.91], [3.16, 2.89, 6.39], [6.15, 3.97, 0.89], [3.43, 9.42, 9.07], [8.78, 7.81, 2.22], [10.11, 5.14, 7.02], [0.95, 9.04, 7.34], [0.38, 2.97, 5.91], [7.63, 5.48, 2.83], [2.92, 7.58, 10.97], [6.64, 8.5, 3.21], [1.22, 9.49, 2.03], [4.82, 10.36, 3.51], [6.9, 1.84, 10.48], [8.8, 3.66, 4.62], [3.59, 10.85, 0.5]], "W": [[7.4, 7.91, 9.17], [10.76, 1.83, 9.89], [5.04, 8.09, 3.94], [1.45, 8.23, 3.24], [9.13, 6.32, 3.2], [1.51, 8.18, 8.82], [8.8, 2.14, 3.8]], "Zn": [[5.09, 4.76, 5.37], [5.96, 0.17, 4.83], [3.09, 10.61, 4.49], [5.05, 9.78, 7.25], [5.8, 4.85, 2.72], [0.07, 5.0, 8.79], [2.28, 9.47, 0.45]]}}, "density": {"method": "The volume that VASP's r²SCAN+rVV10 gave after the learned potential's quench.", "known_error": "It was 4% from the measured density (root mean square) in 45 oxide glasses and dense films.", "g_per_cm3": 5.19}, "thermal_conductivity": {"method": "Calculated by the harmonic theory of Allen and Feldman, in r²SCAN+rVV10 without spin, by our plane-wave PAW DFT code. That relaxed the cell's atoms again at its volume, to 0.003 eV/Å, and found its force constants by perturbation theory, at 500 eV and Γ. They were interpolated to 4×4×4 wavevectors, with the long-ranged forces of the Born charges. A mode's diffusivity sums its couplings to the others by the heat flux, and we gave that sum's delta function a Gaussian's standard deviation of 1.1 meV, which is four spacings of the lower half of the modes. The modes have Bose–Einstein statistics, and the structure is frozen at every temperature. Anharmonicity, the long free paths of sound waves, any electrons' heat and a film's interfaces are left out.", "known_error": "It usually reads low, and it failed its check on films. For about 55 bulk oxide glasses at room temperature, it gave a median 0.8 of the measured value, and 0.65 to 1.1 for eight in ten. About a quarter of those were measured as diffusivities, which we multiplied by our own heat capacities. For 19 oxide and nitride films the median was 0.8 too, but that range was 0.5 to 1.6, and it predicted the changes between one laboratory's films no better than assuming none. In–Zn and In–Ga–Zn oxides read 0.45 to 0.75, and no oxide of Hf or Zr could be checked. Other temperatures are nearly unchecked, and the cold values can be much lower still, as Si₃N₄'s was at 100 K.", "at_300_k_w_per_m_k": 0.584, "along_x_y_and_z_at_300_k_w_per_m_k": [0.608, 0.601, 0.543], "by_temperature_w_per_m_k": {"100 K": 0.348, "150 K": 0.447, "200 K": 0.509, "250 K": 0.552, "300 K": 0.584, "400 K": 0.626, "500 K": 0.65, "600 K": 0.666}}, "dielectric_response": {"method": "Perturbation theory in r²SCAN+rVV10 by our DFT code, on a shifted 2×2×2 mesh, with the ions' part from the harmonic modes at Γ. One soft mode can dominate that part in a cell.", "known_error": "These weren't themselves checked against measurements. In 356 oxide cells both constants were a median 2% above those of a method in VASP, whose static constant erred by about 25% against measured oxides. That one was 1.6 to 1.8 times too high for five of nine films with much La or Zr, and only 0.4 to 0.6 of the four highest measured constants, those of Nb₂O₅, SrTa₂O₆, LaLuO₃ and a bismuth borate.", "electronic_dielectric_constant": 3.31, "static_dielectric_constant": 8.87, "mean_born_charges_e": {"Ga": 3.11, "Ge": 3.46, "O": -1.82, "W": 4.73, "Zn": 2.29}}, "run_times": ["r²SCAN+rVV10 relaxation, perturbation theory with a field and Allen–Feldman sums in our DFT code (97 atoms): 711 s on 16 vCPUs (AMD EPYC)."]}